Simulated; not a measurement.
{"film": "amorphous In–Ga–Zn oxide (In:Ga:Zn = 1:3:6)", "defect": "one added H", "method": "Plane-wave PAW DFT in VASP 6.6.1, with the potentials In_d, Ga_d_GW, Zn, O and H, at 450 eV, in a periodic amorphous cell of about 72 metal atoms, made self-consistent at the one k-point (¼, ¼, ¼). Each run begins with a rough one in PBEsol, which in a charged cell gives a BRMIX warning, as it starts from neutral atoms. Every run is a single point at a structure that r²SCAN relaxed in our DFT code, in a cell that a learned potential had quenched. A defect's structure is a minimum from a search about one site. It needn't be the lowest there, nor its charge the stable one. The cell has one defect for about 100 O, and a uniform background cancels any charge. Its O are matched to the perfect film's by the least movement, which also names any vacant site, and a distance from the defect is from the nearest of that site and its H. r²SCAN and LAK are meta-GGAs, and HSE06 is a screened hybrid. A shift is a core electron's binding energy, as XPS sees it, less its element's mean in the perfect cell. An initial-state shift has no hole, and is that of the depth of r²SCAN's 1s level, for the metals too. A shift with the hole comes from the cost in total energy of taking an electron from one atom's O 1s, In 3d, Ga 2p or Zn 2p shell and out of the cell, while the valence electrons relax, without spin, and the atoms and the other core electrons are held. That cost less the 1s level's depth is set against its mean over eight O, or two atoms of that metal, drawn at random from the perfect cell, and the difference is added to the initial-state shift. A defect's cell is aligned with the perfect one on the levels of the half of the atoms that lie furthest from the defect. The atoms described are any hydroxyl's O, the nearest metal to any H on metal and, where electrons are trapped, the nearby metal or pair of metals whose spheres gain most s electrons in r²SCAN. Beside an H, those must also match the metals that hold the electrons in our DFT code. If that leaves no O or no metal, the most changed one is added, which is that within 4 Å whose 1s level the defect moves most, up or down. In, Ga and Zn count as bonded to O within 2.65, 2.35 and 2.5 Å, and to H within 2.45, 2.2 and 2.25, and H to O within 1.3.", "film's_making": "The film is modelled by 8 cubic, periodic and stoichiometric cells of 154 atoms, with no surface and no hydrogen of their own. A learned potential cooled each from a melt, at 10 K/ps from 1,900 to 700 K, at no pressure. r²SCAN relaxed the cells to zero pressure, though a cube keeps a shear stress of about 1 GPa, and aged them: it put a vacancy (neutral, and +2) or a proton at each O, or a hydride beside each metal atom, relaxed, undid that and relaxed again, and kept any form that was over 0.04 eV lower with no O–O or metal–metal bond. A wider search can still find lower ones. A sputtered or ALD film isn't made so, and its structure may differ.", "known_errors": "An initial-state shift can have the wrong sign beside a defect: in our first 450 or so defects, r²SCAN's hole added 0.4 to 1.0 eV at a hydroxyl, and took 0.3 to 1.0 eV from a metal with trapped electrons, 0.2 ± 0.1 from a hydride's metal and 0.1 ± 0.2 from an O beside a vacancy. Beside a charged defect that was alone, with no free carriers, the shifts would be roughly 0.2 eV higher for each positive charge and lower for each negative one, which can be 100% of them, and that isn't added. The few drawn atoms leave the zero of the shifts with a hole unsure by about 0.04 eV, or 8% of a shift of 0.5 eV. In five defects' cells, a cutoff of 600 eV or four k-points moved r²SCAN's shifts by at most 0.01 eV, or 2% of their mean size. Between gases, such shifts were within about 5% of those of PySCF with all electrons, though each metal had only two or three gases. No larger cell was tried, and no second code has repeated a film.", "lab_check": "Against hydroxyls' measured O 1s shifts in eight crystalline hydroxides and oxyhydroxides, r²SCAN's were 14% (0.16 eV) off on average, mostly too small, which passes our bar of 25%. LAK's and HSE06's were 12% off. In amorphous InGaZnO₄, ZnGa₂O₄ and ZnAl₂O₄, seven separations of O 1s from a metal's line, less the same in that metal's own oxide, were 92% (0.23 eV) off in r²SCAN, which misses that bar, though the sources themselves scatter by 0.1 to 0.3 eV. The shifts of metal–metal bonds in GaSe and InSe had the right sign and were 33% too small, but are too few for a test. No shift at a vacancy or a hydride was checked.", "series": "XPS shifts: added H atoms in amorphous In–Ga–Zn oxide (In:Ga:Zn = 1:3:6)", "cell": {"name": "cell 2, site 127", "atoms_with_no_defect": "In7 Ga21 Zn42 O84", "side_Å": 12.38, "film's_density_g/cm³": 5.44}, "charge": "−1", "hydrogen_is": "a hydroxyl", "atoms_within_4_Å_of_the_defect_or_described_below,_by_their_numbers_in_this_cell,_xyz_in_Å": "H 154: 0.00 0.00 0.00; O 75: 0.07 -0.47 -0.85; O 119: 0.48 -0.70 1.91; Ga 20: -1.49 -1.67 -0.96; Zn 32: 1.84 -1.55 -0.52; Zn 38: 2.01 1.62 -0.22; O 128: -1.89 1.18 1.56; Zn 47: 0.04 0.44 -2.71; O 105: 0.58 2.58 0.75; O 127: 2.76 -0.11 0.49; Ga 22: -0.80 0.27 2.82; O 100: -2.90 -0.51 -0.98; O 72: -1.42 -2.71 0.54; Ga 12: -1.32 2.82 0.55; Zn 62: 0.11 -2.65 1.73; O 78: 2.02 1.24 -2.12; Ga 27: 2.24 -0.32 2.26; O 111: -1.02 -2.21 -2.60; O 89: 1.65 -3.12 0.59; Zn 42: -3.52 0.18 0.67; O 97: -2.55 2.55 -1.03; O 121: -0.05 2.61 -2.99; O 153: 2.82 -1.89 -2.09; Zn 34: -3.16 1.02 -2.21; Ga 23: -0.32 1.78 4.55", "about_this_form": ["Its H is bonded as at charge +1, and metals nearby trap the two further electrons. Except in Ga-rich films with no In, such forms nearly always lie over their site's form at +1 in HSE06, even with the Fermi level at the conduction edge.", "The film doesn't go back once this defect is undone, so its changes include a lasting rearrangement."], "atoms": [{"line": "O 1s of atom 75", "is": "a hydroxyl's O", "neighbours_(and_how_many_O_each_metal_has)": "Ga at 1.98 Å (4 O), Zn at 2.07 Å (5 O), Zn at 2.10 Å (4 O); H at 0.975 Å", "from_the_defect_Å": 0.97, "in_the_perfect_film": "Ga at 1.88 Å (4 O), Zn at 2.02 Å (4 O), Zn at 2.03 Å (5 O), Zn at 2.05 Å (4 O)", "moved_from_there_Å": 0.33, "initial-state_shift_in_r²SCAN_eV": 1.49, "of_which_the_change_from_the_perfect_film_eV": 1.29, "shift_with_the_hole_eV": {"r²SCAN": 2.1, "LAK": 2.24, "HSE06": 2.14}}, {"line": "Ga 2p of atom 22", "is": "a metal with a share of the trapped electrons", "neighbours": "O at 1.84, 1.90 and 1.90 Å; nearest metal Ga at 2.34 Å", "from_the_defect_Å": 2.94, "in_the_perfect_film": "O at 1.78, 1.81, 1.87 and 1.92 Å; nearest metal Zn at 2.84 Å", "moved_from_there_Å": 1.2, "s_electrons_gained_in_r²SCAN": 0.11, "initial-state_shift_in_r²SCAN_eV": 0.03, "of_which_the_change_from_the_perfect_film_eV": -0.34, "shift_with_the_hole_eV": {"r²SCAN": -0.32, "LAK": -0.35, "HSE06": -0.38}}, {"line": "Ga 2p of atom 23", "is": "a metal with a share of the trapped electrons", "neighbours": "O at 1.82, 1.87 and 1.93 Å; nearest metal Ga at 2.34 Å", "from_the_defect_Å": 4.9, "in_the_perfect_film": "O at 1.79, 1.79, 1.85 and 1.93 Å; nearest metal Zn at 2.84 Å", "moved_from_there_Å": 0.73, "s_electrons_gained_in_r²SCAN": 0.07, "initial-state_shift_in_r²SCAN_eV": -0.14, "of_which_the_change_from_the_perfect_film_eV": -0.17, "shift_with_the_hole_eV": {"r²SCAN": -0.48, "LAK": -0.52, "HSE06": -0.54}}], "other_atoms_within_4_Å": {"columns": "the atom (and its neighbours), its distance from the defect in Å, its initial-state shift in r²SCAN, and the change in that from the perfect film, in eV", "rows": ["O 119 (Ga2Zn) 2.09 0.14 0.33", "Ga 20 (4 O) 2.44 -0.17 0.01", "Zn 32 (4 O) 2.46 0.02 -0.02", "Zn 38 (4 O) 2.59 0.36 0.11", "O 128 (InGa2Zn) 2.72 0.28 -0.29", "Zn 47 (5 O) 2.75 0.48 0.28", "O 105 (GaZn3) 2.75 0.31 -0.24", "O 127 (GaZn3) 2.81 0.30 0.05", "O 100 (GaZn2) 3.10 -0.42 -0.15", "O 72 (GaZn2, was Ga2Zn2) 3.11 -0.07 -0.64", "Ga 12 (5 O) 3.16 0.37 -0.14", "Zn 62 (4 O, was 5 O) 3.17 -0.05 -0.15", "O 78 (GaZn3) 3.18 0.24 0.25", "Ga 27 (4 O) 3.20 0.11 0.22", "O 111 (GaZn2) 3.56 -0.71 0.01", "O 89 (Zn4) 3.58 0.06 -0.10", "Zn 42 (4 O) 3.58 0.08 -0.31", "O 97 (InGaZn2) 3.75 0.31 0.06", "O 121 (GaZn3) 3.97 0.29 0.00", "O 153 (Zn4) 3.98 -0.19 0.12", "Zn 34 (4 O) 3.99 -0.27 -0.19"]}, "initial-state_shifts_in_r²SCAN_of_the_cell's_83_O_other_than_a_hydroxyl's": {"mean_change_from_the_perfect_film_of_the_12_within_4_Å_eV": -0.05, "greatest_eV": {"here": 0.96, "at_the_same_sites_in_the_perfect_film": 0.78}, "number_over_+0.8_eV": {"here": 1, "at_the_same_sites_in_the_perfect_film": 0}}, "rough_addition_to_the_shifts_beside_the_defect_if_it_were_alone,_with_no_background_or_free_carriers,_as_a_point_charge_in_the_film's_calculated_static_permittivity_eV": -0.24, "mean_seconds_for_one_hole_on_16_vCPUs,_with_the_last_two_starting_from_r²SCAN's_orbitals": {"the start in PBEsol": 209, "r²SCAN": 254, "LAK": 324, "HSE06": 2353}, "run_times": ["r²SCAN ground state, with core levels and field gradients, in VASP, 2 runs (154 to 155 atoms): 357 to 446 s each on 16 vCPUs (AMD EPYC, Intel Xeon).", "single points with a core hole in r²SCAN, then LAK, then HSE06, in VASP, 3 runs (155 atoms): 2,537 to 3,472 s each on 16 vCPUs (AMD EPYC, Intel Xeon).", "LAK ground state, with core levels and field gradients, in VASP (155 atoms): 804 s on 16 vCPUs (AMD EPYC).", "HSE06 ground state, with core levels and field gradients, in VASP (155 atoms): 3,149 s on 16 vCPUs (AMD EPYC)."]}